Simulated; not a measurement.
{"material": "amorphous Al₆₆Hf₂₄Y₁₀ oxide", "nominal_atomic_percent": {"Al": 25.19, "Hf": 9.16, "O": 61.83, "Y": 3.82}, "how_its_cells_were_made": "The learned potential PET-MAD-S 1.6 cooled 6 melts of about 100 atoms (starting temperature 3500 to 4500 K) at 76 to 98 K/ps, with its pressure corrected to DFT's, to 45% of their starting temperature, and then to 300 K in a few ps. VASP, in r²SCAN+rVV10 without spin, then relaxed each glass's atoms and volume at 0 K. Springs kept the hot anions from pairing. So fast a quench leaves more disorder than a real glass has, and the composition may really crystallise or unmix.", "cell": "Number 3 of 6. One cell's values scatter about the glass's.", "atoms_in_the_cell": {"Al": 26, "Hf": 9, "O": 63, "Y": 4}, "structure": {"method": "A learned potential's quench, last relaxed in r²SCAN+rVV10 by our DFT code.", "cubic_cell_side_angstrom": 10.549, "positions_angstrom": {"Al": [[6.31, 4.77, 2.23], [9.17, 3.29, 8.03], [6.9, 1.63, 2.58], [4.75, 9.84, 2.79], [4.21, 6.07, 7.12], [5.01, 5.37, 10.04], [1.3, 7.31, 7.76], [8.97, 10.08, 6.94], [0.37, 2.0, 5.75], [7.68, 3.83, 0.29], [3.29, 1.82, 6.35], [1.34, 8.48, 0.33], [8.91, 1.49, 4.32], [10.11, 8.53, 4.51], [1.48, 10.17, 2.46], [6.65, 10.05, 0.3], [9.36, 9.82, 2.13], [2.02, 6.45, 2.42], [1.44, 4.47, 7.22], [6.4, 3.96, 8.08], [6.9, 1.21, 7.89], [3.27, 4.56, 4.37], [0.61, 6.04, 4.99], [5.3, 1.7, 10.29], [2.46, 5.76, 9.83], [4.59, 8.42, 10.31]], "Hf": [[8.4, 8.14, 9.68], [10.21, 5.5, 10.28], [3.45, 1.94, 2.81], [5.89, 8.91, 6.96], [2.99, 10.18, 8.46], [2.4, 2.67, 9.63], [5.49, 6.69, 4.46], [5.95, 3.46, 5.14], [9.01, 6.42, 2.67]], "O": [[2.81, 9.22, 10.24], [10.23, 2.64, 4.22], [6.76, 7.76, 5.53], [4.61, 8.81, 8.57], [0.33, 6.12, 6.87], [6.41, 5.2, 0.51], [8.42, 9.84, 0.56], [7.95, 4.35, 7.45], [5.14, 4.2, 3.36], [6.52, 8.26, 10.39], [7.22, 3.29, 1.93], [3.99, 6.75, 10.42], [0.05, 3.23, 7.02], [1.15, 4.58, 9.07], [3.96, 2.67, 4.94], [0.37, 9.91, 0.95], [2.7, 3.1, 7.51], [8.5, 0.72, 2.79], [6.24, 0.35, 9.26], [4.89, 8.56, 3.89], [1.91, 8.87, 7.3], [4.34, 7.59, 6.22], [7.2, 10.47, 6.73], [5.35, 0.93, 3.16], [9.08, 6.4, 8.92], [9.4, 8.65, 6.07], [9.41, 6.41, 4.68], [3.6, 4.34, 9.95], [1.1, 7.25, 9.56], [6.84, 5.18, 5.31], [1.83, 8.16, 1.98], [1.17, 7.75, 4.79], [7.28, 8.0, 7.97], [5.97, 2.56, 7.07], [9.54, 0.85, 5.85], [3.09, 10.28, 3.24], [3.94, 1.38, 9.12], [6.37, 3.12, 9.65], [3.39, 6.2, 3.53], [9.58, 7.24, 0.77], [1.83, 1.1, 5.7], [1.78, 4.73, 5.42], [4.05, 0.11, 6.63], [0.55, 5.71, 3.16], [8.58, 1.64, 8.27], [2.55, 3.71, 2.98], [5.01, 9.59, 1.09], [9.07, 3.75, 9.74], [9.42, 9.61, 8.62], [6.96, 6.25, 2.91], [9.19, 4.75, 1.4], [8.94, 8.38, 3.08], [3.96, 2.18, 0.9], [6.56, 1.15, 0.92], [0.72, 2.57, 0.22], [5.44, 5.43, 8.28], [1.58, 5.59, 0.87], [7.32, 2.25, 4.35], [1.58, 1.4, 2.36], [4.43, 5.08, 5.7], [1.41, 0.88, 8.87], [0.13, 9.96, 3.57], [2.69, 6.1, 7.93]], "Y": [[8.33, 6.51, 6.61], [10.07, 0.84, 9.91], [2.87, 9.11, 5.23], [0.55, 3.41, 2.3]]}}, "density": {"method": "The volume that VASP's r²SCAN+rVV10 gave after the learned potential's quench.", "known_error": "It was 4% from the measured density (root mean square) in 45 oxide glasses and dense films.", "g_per_cm3": 5.19}, "thermal_conductivity": {"method": "Calculated by the harmonic theory of Allen and Feldman, in r²SCAN+rVV10 without spin, by our plane-wave PAW DFT code. That relaxed the cell's atoms again at its volume, to 0.003 eV/Å, and found its force constants by perturbation theory, at 500 eV and Γ. They were interpolated to 4×4×4 wavevectors, with the long-ranged forces of the Born charges. A mode's diffusivity sums its couplings to the others by the heat flux, and we gave that sum's delta function a Gaussian's standard deviation of 1.4 meV, which is four spacings of the lower half of the modes. The modes have Bose–Einstein statistics, and the structure is frozen at every temperature. Anharmonicity, the long free paths of sound waves, any electrons' heat and a film's interfaces are left out.", "known_error": "It usually reads low, and it failed its check on films. For about 55 bulk oxide glasses at room temperature, it gave a median 0.8 of the measured value, and 0.65 to 1.1 for eight in ten. About a quarter of those were measured as diffusivities, which we multiplied by our own heat capacities. For 19 oxide and nitride films the median was 0.8 too, but that range was 0.5 to 1.6, and it predicted the changes between one laboratory's films no better than assuming none. In–Zn and In–Ga–Zn oxides read 0.45 to 0.75, and no oxide of Hf or Zr could be checked. Other temperatures are nearly unchecked, and the cold values can be much lower still, as Si₃N₄'s was at 100 K.", "at_300_k_w_per_m_k": 1.05, "along_x_y_and_z_at_300_k_w_per_m_k": [1.03, 0.984, 1.13], "by_temperature_w_per_m_k": {"100 K": 0.425, "150 K": 0.644, "200 K": 0.819, "250 K": 0.95, "300 K": 1.05, "400 K": 1.18, "500 K": 1.25, "600 K": 1.29}}, "dielectric_response": {"method": "Perturbation theory in r²SCAN+rVV10 by our DFT code, on a shifted 2×2×2 mesh, with the ions' part from the harmonic modes at Γ. One soft mode can dominate that part in a cell.", "known_error": "These weren't themselves checked against measurements. In 356 oxide cells both constants were a median 2% above those of a method in VASP, whose static constant erred by about 25% against measured oxides. That one was 1.6 to 1.8 times too high for five of nine films with much La or Zr, and only 0.4 to 0.6 of the four highest measured constants, those of Nb₂O₅, SrTa₂O₆, LaLuO₃ and a bismuth borate.", "electronic_dielectric_constant": 3.34, "static_dielectric_constant": 11.8, "mean_born_charges_e": {"Al": 2.83, "Hf": 4.54, "O": -2.06, "Y": 3.78}}, "run_times": ["r²SCAN+rVV10 relaxation, perturbation theory with a field and Allen–Feldman sums in our DFT code (102 atoms): 588 s on 16 vCPUs (AMD EPYC)."]}